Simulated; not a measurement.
{"material": "amorphous Al₇₄Si₂₆ oxide", "family": "silicate glasses and oxynitrides", "design": {"base": "Al", "second": "Si", "second_percent": 26, "third": null, "third_percent": 0, "fourth": null, "fourth_percent": 0, "nitrogen": 0}, "nominal_atomic_percent": {"Al": 28.14, "O": 61.98, "Si": 9.89}, "method": "One cell of this glass, which learned potentials quenched from the melt and DFT then relaxed. One cell's values scatter about the glass's. Springs kept the hot anions from pairing. So fast a quench leaves more disorder than a real glass has, and the composition may really crystallise or unmix. VASP then calculated the cells in r²SCAN+rVV10 at one k-point, without spin. A cell counts as relaxed if no force is over 0.15 eV/Å. A learned potential proposes how the ions follow a strain or a field, and directions in which it slides are pinned. That can leave one cell's modulus a fifth too high. The moduli are Voigt's averages, an upper bound. Neighbours are counted within 1.32 times the cation's usual distance to its three nearest anions, and their means are over the cations. The mean bond length averages each kind of bond's median. The formation energy is from the elements' crystals and molecules, whose runs had their own cutoff and k-meshes, with no correction. The electrons' responses are plain r²SCAN's. The spectrum is of independent electrons on a finer mesh, with the empty bands raised by HSE06's shift. Tauc's line is fitted where α is 30,000 to 200,000 per cm, and no gap is given where it ends well below the cells' lowest transitions. The index is at 633 nm, from ε∞ in a finite field, with that spectrum's dispersion.", "check_against_measurements": {"summary": "Against measurements on dense films and bulk glasses of oxides and oxynitrides, this method's mean error, and its root-mean-square error in a change, were: density 1% low and 5% (45 cases); Young's modulus 18% low and 21% (29 cases); index 1% high and 3% (34 cases); dielectric constant κ 3% low and 37% (76 cases); Tauc gap 13% low and 23% (31 cases, and 1 with no value). Over amorphous materials of all sorts, they were 1% high and 2% for 50 bond lengths, and 1% high and 13% for 53 coordination numbers. No formation energy or thermal conductivity was compared.", "properties": {"density": {"bar": "met", "least_change_taken_as_resolved": "12%"}, "Young's modulus": {"bar": "missed, with an error in a change of 21% (23% among films), against a bar of 11% and 64% for predicting no change", "least_change_taken_as_resolved": "26%"}, "refractive index": {"bar": "missed, with an error in a change of 4.1% among films, against a bar of 3.5% and 19% for predicting no change", "least_change_taken_as_resolved": "7%"}, "dielectric constant κ": {"bar": "missed, with an error in a change of 37% (45% among films), against a bar of 15% and 90% for predicting no change", "least_change_taken_as_resolved": "45%"}, "Tauc gap": {"bar": "missed, with an error in a change of 23%, against a bar of 9% and 39% for predicting no change", "least_change_taken_as_resolved": "26%"}, "mean bond length": {"bar": "missed, with an error in a change of 2.7% among films, against a bar of 2% and 22% for predicting no change", "least_change_taken_as_resolved": "4%"}, "mean coordination number": {"bar": "missed, with an error in a change of 13% (15% among films), against a bar of 10% and 69% for predicting no change", "least_change_taken_as_resolved": "17%"}}}, "atoms_in_the_cell": {"Al": 28, "O": 62, "Si": 10}, "density_g_per_cm3": 2.873, "youngs_modulus_gpa": 121.486, "mean_coordination": 4.421, "mean_bond_length_angstrom": 1.768, "formation_energy_ev_per_atom": -3.125, "static_dielectric_constant": 6.76, "refractive_index": 1.611, "tauc_gap_ev": 5.698, "bulk_modulus_gpa": 92.693, "shear_modulus_gpa": 47.398, "electronic_dielectric_constant": 2.561, "hse06_gap_between_levels_at_gamma_ev": 5.11, "failures": [], "structure_from_the_learned_potential": {"cubic_cell_side_angstrom": 10.566, "positions_angstrom": {"Al": [[1.544, 4.406, 8.027], [7.323, 0.828, 1.299], [3.065, 8.873, 10.53], [2.645, 1.264, 9.408], [10.508, 2.855, 2.057], [9.992, 5.188, 10.533], [2.294, 6.772, 8.976], [7.509, 3.646, 0.96], [1.861, 0.254, 1.716], [7.384, 6.157, 7.537], [5.149, 8.115, 8.192], [1.461, 9.86, 7.955], [1.947, 5.337, 0.576], [8.1, 4.353, 3.607], [8.305, 8.592, 8.704], [7.985, 0.819, 8.919], [1.407, 6.343, 3.512], [10.275, 10.531, 0.091], [2.915, 4.15, 5.249], [7.314, 6.539, 1.423], [10.327, 7.807, 0.726], [3.906, 6.862, 1.671], [0.424, 1.919, 7.773], [9.906, 10.118, 6.45], [3.263, 1.214, 3.947], [3.628, 1.35, 6.596], [4.613, 2.367, 1.181], [10.493, 7.119, 6.771]], "O": [[5.857, 10.471, 1.074], [6.597, 7.997, 0.83], [8.148, 6.106, 3.148], [8.961, 6.526, 0.615], [4.335, 3.977, 1.768], [4.862, 2.214, 7.334], [4.084, 4.787, 4.255], [6.785, 9.889, 4.824], [2.298, 10.303, 3.484], [3.985, 6.755, 8.103], [9.534, 8.878, 10.04], [5.862, 5.804, 6.679], [1.853, 2.634, 8.531], [1.236, 6.213, 7.535], [2.802, 0.075, 0.201], [0.702, 0.609, 6.698], [7.063, 9.821, 9.422], [6.412, 2.323, 1.202], [8.501, 8.55, 3.281], [1.34, 4.925, 4.657], [8.907, 7.185, 7.574], [0.495, 1.33, 1.32], [8.791, 3.428, 2.227], [8.691, 10.156, 7.735], [9.21, 4.229, 4.921], [0.416, 8.79, 6.949], [8.7, 3.831, 10.252], [8.663, 0.837, 0.07], [2.423, 4.987, 9.481], [9.254, 2.165, 8.214], [4.226, 2.163, 9.958], [3.398, 8.58, 1.922], [3.253, 4.578, 6.918], [6.762, 7.492, 8.548], [10.399, 4.493, 8.825], [0.72, 0.469, 9.212], [5.169, 9.116, 6.793], [6.778, 2.109, 9.05], [5.19, 4.34, 8.743], [0.746, 6.551, 10.451], [6.679, 5.086, 0.84], [3.419, 1.539, 2.254], [0.724, 9.374, 1.149], [8.049, 0.526, 2.797], [0.596, 3.393, 6.528], [4.378, 0.476, 5.197], [4.503, 8.779, 4.206], [3.271, 7.021, 0.053], [2.117, 8.574, 9.02], [4.717, 8.965, 9.743], [0.466, 2.724, 3.74], [2.47, 5.895, 2.174], [2.873, 2.353, 5.247], [7.963, 4.545, 7.753], [0.003, 7.046, 2.601], [0.566, 4.246, 1.064], [9.362, 10.349, 4.89], [2.987, 0.312, 7.872], [9.983, 6.96, 5.061], [5.286, 6.33, 2.553], [2.166, 7.714, 4.214], [6.43, 4.017, 3.515]], "Si": [[3.054, 8.819, 3.518], [5.321, 2.717, 8.767], [5.288, 9.642, 5.308], [9.289, 7.192, 3.635], [0.157, 3.726, 4.971], [8.954, 3.722, 8.642], [8.149, 10.011, 3.942], [4.606, 5.31, 7.561], [6.085, 9.277, 0.051], [5.083, 4.746, 3.001]]}}, "structure_relaxed_by_dft": {"cubic_cell_side_angstrom": 10.545, "positions_angstrom": {"Al": [[1.542, 4.396, 8.014], [7.313, 0.838, 1.28], [3.059, 8.859, 10.509], [2.649, 1.262, 9.39], [10.485, 2.845, 2.049], [9.976, 5.181, 10.515], [2.285, 6.76, 8.962], [7.49, 3.652, 0.956], [1.852, 0.247, 1.715], [7.367, 6.149, 7.529], [5.135, 8.107, 8.18], [1.461, 9.836, 7.934], [1.962, 5.318, 0.583], [8.077, 4.328, 3.611], [8.284, 8.577, 8.69], [7.974, 0.819, 8.886], [1.412, 6.325, 3.509], [10.253, 10.508, 0.088], [2.906, 4.132, 5.245], [7.282, 6.528, 1.429], [10.301, 7.79, 0.726], [3.916, 6.857, 1.665], [0.428, 1.904, 7.771], [9.891, 10.093, 6.426], [3.253, 1.215, 3.94], [3.632, 1.336, 6.577], [4.602, 2.365, 1.174], [10.469, 7.099, 6.759]], "O": [[5.836, 10.462, 1.082], [6.564, 7.987, 0.846], [8.12, 6.078, 3.146], [8.938, 6.511, 0.621], [4.315, 3.982, 1.742], [4.847, 2.228, 7.308], [4.067, 4.771, 4.241], [6.782, 9.847, 4.783], [2.284, 10.289, 3.486], [3.971, 6.755, 8.085], [9.51, 8.858, 10.021], [5.852, 5.807, 6.655], [1.845, 2.63, 8.539], [1.231, 6.2, 7.524], [2.793, 0.076, 0.201], [0.708, 0.608, 6.677], [7.048, 9.809, 9.408], [6.396, 2.329, 1.192], [8.493, 8.527, 3.228], [1.334, 4.912, 4.65], [8.887, 7.172, 7.569], [0.492, 1.325, 1.311], [8.772, 3.422, 2.223], [8.67, 10.129, 7.707], [9.184, 4.197, 4.924], [0.419, 8.766, 6.933], [8.686, 3.821, 10.236], [8.65, 0.84, 0.061], [2.425, 4.98, 9.463], [9.239, 2.158, 8.193], [4.223, 2.16, 9.934], [3.386, 8.569, 1.925], [3.243, 4.572, 6.907], [6.743, 7.477, 8.548], [10.38, 4.488, 8.811], [0.712, 0.461, 9.185], [5.185, 9.113, 6.785], [6.771, 2.108, 9.018], [5.18, 4.347, 8.73], [0.753, 6.536, 10.442], [6.651, 5.084, 0.82], [3.423, 1.536, 2.249], [0.714, 9.349, 1.16], [8.047, 0.538, 2.774], [0.607, 3.384, 6.523], [4.382, 0.475, 5.172], [4.482, 8.737, 4.212], [3.276, 7.011, 0.053], [2.105, 8.559, 9.009], [4.702, 8.961, 9.719], [0.469, 2.709, 3.731], [2.478, 5.901, 2.177], [2.865, 2.343, 5.245], [7.942, 4.538, 7.735], [0.007, 7.004, 2.595], [0.572, 4.23, 1.066], [9.357, 10.309, 4.862], [2.99, 0.308, 7.858], [9.934, 6.943, 5.06], [5.29, 6.321, 2.556], [2.13, 7.71, 4.227], [6.41, 3.99, 3.501]], "Si": [[3.033, 8.801, 3.525], [5.313, 2.722, 8.743], [5.289, 9.617, 5.288], [9.266, 7.166, 3.621], [0.159, 3.708, 4.968], [8.933, 3.713, 8.624], [8.147, 9.984, 3.904], [4.594, 5.312, 7.542], [6.065, 9.267, 0.056], [5.068, 4.733, 2.989]]}}, "run_times": ["melt and quench on the learned potential PET-MAD-S 1.6 (with VASP's single points, to correct its pressure), 6 runs (97 to 100 atoms): 4,912 to 6,642 s each on 4 vCPUs (AMD EPYC, Intel Xeon).", "r²SCAN+rVV10 relaxation in VASP, 6 runs (97 to 100 atoms): 165 to 815 s each on 16 vCPUs (AMD EPYC, Intel Xeon).", "r²SCAN response to a field in VASP, 4 runs (100 atoms): 798 to 1,053 s each on 16 vCPUs (AMD EPYC).", "r²SCAN response to a field in VASP (again, by damped steps, as the Born charges had missed their sum rule) (100 atoms): 676 s on 16 vCPUs (Intel Xeon).", "r²SCAN+rVV10 force constants in VASP, 4 runs (100 atoms): 365 to 678 s each on 16 vCPUs (AMD EPYC).", "r²SCAN+rVV10 elastic constants in VASP, 6 runs (97 to 100 atoms): 517 to 999 s each on 16 vCPUs (AMD EPYC, Intel Xeon).", "HSE06 levels in VASP, 4 runs (100 atoms): 101 to 207 s each on 16 vCPUs (AMD EPYC, Intel Xeon).", "r²SCAN optical spectrum in VASP, 4 runs (100 atoms): 263 to 502 s each on 16 vCPUs (AMD EPYC, Intel Xeon)."]}